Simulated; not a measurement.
{"formula": "RhSb3", "space_group": "Im-3", "property": "relaxed structure and ground state", "method": {"name": "r²SCANh", "program": "dft", "in_general": "The crystal is relaxed with density functional theory in a plane-wave PAW code, using r²SCANh, a hybrid of r²SCAN with a tenth of exact exchange, with spin. DFT starts from a learned potential's guess (PET-MAD or PET-OMat) where that lies near the starting structure, and from the starting structure too where the guess goes far. A few collinear magnetic orders are tried wherever a moment survives, and the relaxation keeps the starting symmetry unless such an order lowers it. All this is at 0 K, for perfectly ordered crystals, without zero-point energy, spin–orbit coupling, a Hubbard U or long-range dispersion forces. Here r²SCAN relaxes each crystal first and searches its magnetic orders. r²SCANh then relaxes it again on a coarser k-mesh, and its energy is corrected to the usual mesh by the change that r²SCAN shows between the two. That leaves an error of about 2 meV per atom in an insulator, and up to 20 in a metal. Where both functionals give a crystal no moments and a gap of over 0.15 eV, and r²SCAN shows that the coarser mesh displaces its structure, that is corrected in the same way."}, "structure": {"cell": {"a": 9.272}, "sites": [["Rh", "8c", 0.25, 0.25, 0.25], ["Sb", "24g", 0, 0.1541, 0.3398]], "relaxed_in": "r²SCANh", "starting_structure": "a measured one from the Crystallography Open Database", "before_relaxation": {"space_group": "Im-3", "cell": {"a": 9.232}, "sites": [["Rh", "8c", 0.25, 0.25, 0.25], ["Sb", "24g", 0, 0.1517, 0.342]]}}, "values": {"volume_Å3_per_atom": 24.91, "density_g_per_cm3": 7.8, "formation_energy_eV_per_atom": -0.518, "band_gap_eV": 0.28, "least_direct_gap_eV": 0.28, "magnetic_order": "none"}, "measured": ["Measured at an unlisted temperature: a = 9.232 Å (Acta Chemica Scandinavica A 28, 99, 1974; COD 9015265). The relaxed volume is 1.3% larger. In the measured cell, the relaxed fractional coordinates put every atom within 0.03 Å of its measured place."], "notes_on_the_results": {"notes": ["Relaxed RhSb₃: space group Im-3, 16 atoms in the primitive cell, 24.91 Å³ per atom, 7.80 g/cm³", "Neighbours: Rh has 6 Sb at 2.62 Å [octahedron, angles 85 to 95°]. Sb has 2 Rh at 2.62 Å and 2 Sb at 2.86 and 2.97 Å.", "Formation energy: −0.518 eV per atom, from fcc Rh (space group Fm-3m) and rhombohedral Sb (space group R-3m).", "Magnetism: no moments. No lower state with moments came from a search in r²SCAN, or from a start with high spins in r²SCANh.", "r²SCAN had relaxed the crystal to 25.23 Å³ per atom.", "Band gap (r²SCANh): 0.28 eV, direct, at Γ. On this structure r²SCAN has no gap."]}, "run_times": {"this_calculation": ["r²SCAN single point, 6 runs (16 atoms): from 6 s (3×3×3 k-mesh) to 15 s (6×6×6 k-mesh) on 4 vCPUs (AMD EPYC), summing to 67 s.", "r²SCAN relaxation (16 atoms, 5×5×5 k-mesh, 5 steps): 9 s on 16 vCPUs (Intel Xeon).", "r²SCANh single point, 3 runs (16 atoms): from 23 s (32 k-points) to 57 s (3×3×3 k-mesh, spin-polarised) on 16 vCPUs (AMD EPYC), summing to 1.9 min.", "r²SCANh single point (16 atoms, 3×3×3 k-mesh, spin-polarised): 2.1 min on 16 vCPUs (Intel Xeon).", "r²SCANh relaxation (16 atoms, 3×3×3 k-mesh, 5 steps): 45 s on 16 vCPUs (AMD EPYC).", "r²SCAN single point with band energies, 2 runs (16 atoms, 5×5×5 k-mesh): 10 s (bands at 35 k-points) and 14 s (bands at 133 k-points) on 16 vCPUs.", "r²SCAN single point with band energies (16 atoms, 5×5×5 k-mesh, bands at 2 k-points): 14 s on 4 vCPUs (Intel Xeon).", "r²SCANh single point with band energies, 4 runs (16 atoms, 32 k-points): from 44 s (bands at 2 k-points) to 69 s (bands at 1 k-point) on 16 vCPUs, summing to 4.0 min.", "Together these used 2.6 vCPU-hours."]}}